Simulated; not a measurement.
{"formula": "RbGaCr2O8", "space_group": "C2/m", "property": "elastic stiffness", "method": {"name": "r²SCAN, from the stresses under strains of about 1% with the atoms relaxed, at 0 K", "program": "dft", "known_error": "In our tests of r²SCAN on semiconductors and insulators without moments, the bulk modulus was typically 6% from the measured one (167 crystals), and the shear modulus 4%, mostly too high (57)."}, "notes": ["The constants are the independent ones, in Voigt's notation, with x along a and y in the plane of a and b.", "The first three moduli are a polycrystal's, as Hill's means of Reuss's and Voigt's bounds, and they give the sound speeds and the Debye temperature. The hydrostatic bulk modulus is a single crystal's, in the limit of zero pressure. The minimum conductivity is Cahill's estimate of what vibrations alone would carry in the same solid fully disordered, at high temperature, and isn't the crystal's.", "An elastically stable crystal can still have unstable vibrations.", "The remaining notes are on the crystal's structure and ground state.", "In a chromate or an alkali metal's vanadate, the gap in r²SCAN can be too wide, as four were by 15 to 23% in our tests."], "caution": "Some of these results are doubtful; see the notes after them.", "structure": {"cell": {"a": 8.59, "b": 5.442, "c": 8.035, "beta": 95.94}, "sites": [["Rb", "2a", 0, 0, 0], ["Ga", "2c", 0, 0, 0.5], ["Cr", "4i", 0.3771, 0, 0.695], ["O", "4i", 0.2278, 0, 0.5518], ["O", "4i", 0.3231, 0, 0.8794], ["O", "8j", 0.0159, 0.2491, 0.327]], "relaxed_in": "r²SCAN", "starting_structure": "a calculated one from the Materials Cloud three-dimensional crystals database, as copied in the data set Massive Atomic Diversity"}, "values": {"bulk_modulus_GPa": 31.6, "shear_modulus_GPa": 20.5, "young_modulus_GPa": 50.5, "poisson_ratio": 0.23, "elastically_stable": true, "elastic_constants_GPa": {"C11": 48.7, "C12": 25.9, "C13": 7.6, "C22": 136, "C23": 25.9, "C33": 47.0, "C44": 19.8, "C55": 13.4, "C66": 23.7, "C15": -10.0, "C25": -2.1, "C35": -3.5, "C46": 2.4}, "density_g_per_cm3": 3.44, "hydrostatic_bulk_modulus_GPa": 24.2, "bulk_modulus_bounds_GPa": [24.2, 39.0], "shear_modulus_bounds_GPa": [18.0, 22.9], "universal_anisotropy_index": 2.0, "bulk_over_shear_modulus": 1.54, "young_moduli_along_x_y_z_GPa": [36.9, 111, 41.4], "linear_compressibilities_along_x_y_z_per_TPa": [22.0, -0.21, 19.4], "longitudinal_sound_speed_km_per_s": 4.14, "transverse_sound_speed_km_per_s": 2.44, "mean_sound_speed_km_per_s": 2.7, "debye_temperature_K": 322, "minimum_lattice_thermal_conductivity_W_per_m_K": 0.8}, "ground_state": {"method": "r²SCAN", "program": "dft", "energy_above_hull_meV_per_atom": 0, "magnetic_order": "none"}, "notes_on_the_results": {"notes": ["The crystal is so anisotropic that its polycrystal's bulk modulus, and what follows from that, is only a rough guide."]}, "run_times": {"this_property": ["r²SCAN relaxation in a fixed cell for the elastic constants, 9 runs (12 atoms, 108 k-points): from 10 s (2 steps) to 21 s (6 steps) on 16 vCPUs (AMD EPYC), summing to 2.4 min."]}}